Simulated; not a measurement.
{"formula": "LiYW2O8", "space_group": "P2/c", "property": "spin–orbit splittings at the band edges", "method": {"name": "r²SCAN with spin–orbit coupling", "program": "dft", "known_error": "In our tests on 11 semiconductors with no atom heavier than tellurium, r²SCAN's split-off energies were typically 5% under the measured ones (in Carrier and Wei, arXiv:cond-mat/0403409), while its gaps are usually too narrow, and its spin splittings have had only one test against measurement (Sakano et al., arXiv:1205.3005)."}, "notes": ["The bands, and so the gap, were made self-consistent with spin–orbit coupling, with no atom moved.", "The crystal has an inversion, which with time reversal keeps every level twofold, so no band's spins are split.", "Coordinates of k are in the reciprocal axes of the conventional cell.", "The remaining notes are on the crystal's structure and ground state.", "In a wide-gap oxide of Ti, V, Nb, Ta, Mo or W, the gap in r²SCAN is typically 0 to 15% below the measured edge of absorption, by our tests."], "values": {"r²SCAN_gap_without_the_coupling_eV": 4.05, "r²SCAN_gap_with_the_coupling_eV": 4.03, "valence_top_at": "zone-boundary point k = (0.5, 0, 0)", "conduction_bottom_at": "zone-boundary point k = (0, 0.5, 0)", "valence_spin_splitting_meV": 0, "valence_spin_splitting_coefficient_α_eV_Å": 0, "conduction_spin_splitting_meV": 0, "conduction_spin_splitting_coefficient_α_eV_Å": 0}, "structure": {"cell": {"a": 4.973, "b": 5.891, "c": 10.895, "beta": 113.89}, "sites": [["Li", "2e", 0, 0.2466, 0.25], ["Y", "2f", 0.5, 0.8113, 0.25], ["W", "4g", 0.266, 0.3204, 0.018], ["O", "4g", 0.1489, 0.3923, 0.5954], ["O", "4g", 0.2256, 0.1309, 0.1363], ["O", "4g", 0.2861, 0.1334, 0.893], ["O", "4g", 0.3515, 0.4132, 0.387]], "relaxed_in": "r²SCAN", "starting_structure": "a calculated one from the Materials Project"}, "ground_state": {"method": "r²SCAN", "program": "dft", "energy_above_hull_meV_per_atom": 0, "magnetic_order": "none"}, "notes_on_the_results": {"notes": ["Without the coupling, neither edge is a threefold level that lies clear of the other bands, so no split-off energy is given."]}, "run_times": {"this_property": ["r²SCAN+SOC single point with band energies (24 atoms, 36 k-points, with a search for the band edges over many further k-points): 21 s on 16 vCPUs (AMD EPYC)."]}}